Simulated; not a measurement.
{"formula": "Zr3Pd4Ge4", "space_group": "Immm", "property": "Bader charges", "method": {"name": "r²SCAN, with Bader's analysis of the density", "program": "our DFT code", "known_error": "In our tests on over 100 crystals, our DFT code's and VASP's mean charges of an element differed by 0.01 e in the median, and by about 0.3 e at most, in perchlorates, where our DFT code's match a calculation with all the electrons."}, "notes": ["Sites are numbered by element in the order of the structure's list, and are given only where an element's atoms differ by 0.05 e or more.", "A Bader charge is not an oxidation state: in a salt it's usually smaller, and in an alloy it also counts how the atoms share the space.", "Our own script averages the atoms' charges, and gives any maximum of the density on a bond between two like atoms of a non-metal or metalloid to those atoms.", "Electrons between the atoms, as in an electride, count as an atom's unless the density has a maximum there."], "structure": {"cell": {"a": 4.047, "b": 6.911, "c": 13.401}, "sites": [["Zr", "2a", 0, 0, 0], ["Zr", "4j", 0.5, 0, 0.3766], ["Pd", "8l", 0, 0.2956, 0.3247], ["Ge", "4h", 0, 0.1922, 0.5], ["Ge", "4i", 0, 0, 0.2129]], "relaxed_in": "r²SCAN", "starting_structure": "a calculated one from the Alexandria database"}, "values": {"mean_charges_e": {"Zr": 1.61, "Pd": -0.72, "Ge": -0.49}, "charges_of_unlike_sites_e": {"Zr1": 1.55, "Zr2": 1.65, "Ge1": -0.9, "Ge2": -0.09}, "mean_basin_volumes_Å3": {"Zr": 14.9, "Pd": 17.9, "Ge": 17.8}}, "ground_state": {"method": "r²SCAN", "program": "our DFT code", "energy_above_hull_meV_per_atom": 51, "magnetic_order": "none"}, "run_times": {"this_property": ["Our DFT code, r²SCAN single point with Bader charges (11 atoms, 480 k-points): 38 s on 4 vCPUs (AMD EPYC)."]}}